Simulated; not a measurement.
{"material": "amorphous SiO₂/largely crystalline HfO₂ with an oxide layer of 50% Al and 50% Tc", "family": "dipole layers between amorphous silica and largely crystalline hafnia", "design": {"dopant": "Tc", "codopant": "Al", "share": 50}, "added_cations_1e14_per_cm2": {"Al": 3.63, "Tc": 3.63}, "method": "Learned potentials made this structure. NEP89 quenched the two films, and PET-MAD relaxed them, and then, with every mass set to 25 u, melted the middle of the stack at 5000 K, held it at 3200 K for 4.5 ps, cooled it to 1400 K in 9 ps and then to 100 K, and relaxed it. r²SCAN at 500 eV (PAW, Γ point, dipole correction) then relaxed it for up to 12 steps, towards 0.12 eV/Å. Atoms tagged 0 stayed where the potentials put them, and those tagged 2 moved as one body. The undoped stacks' and crystalline oxides' values were calculated beforehand in the DFT code, with the same PAW files. A threshold shift is the vacuum step of a blank, which is the same stack with a layer of HfO₂, less this stack's. In trials with Tc alone, no chain of bonds joined the silica to the hafnia in 8 of 11 cells. The shift of such a cell is that of two separate faces with the oxide between them, and not of a bonded gate stack.", "check_against_measurements": "This method missed its check: for six elements, differences between mean shifts were 0.32 V off, where 0.25 was allowed and predicting no change gives 0.44. That supports a large change's direction, and not its size. The other quantities are unchecked. Measured with Al alone, in other stacks: +40 mV for each 10¹⁴/cm² (Suarez-Segovia et al., IEEE Electron Device Letters), and +0.12 V for 0.56 nm of its oxide (Zheng et al., IEEE Transactions on Electron Devices, 2022). No measured shift was compared for Tc.", "limits": "There is no silicon channel, gate metal or fixed charge, and the layer was put at the interface by hand. The potentials have no explicit long-range electrostatics. PET-MAD's energies favour large dipoles more than r²SCAN's do, so it probably exaggerates differences between layers. The slab's free faces can set its gap. The melt's height is fixed by an assumed volume for each oxide, which the added thickness mostly repeats.", "note": "This is one small glass. Its step scatters from glass to glass by 0.6 to 1.2 V, depending on the layer, so only the mean of many is a prediction. A state's shares are as the DFT code divides it among the atoms, and another division would give other shares.", "zero_of_the_shifts": "The blank only adds HfO₂ to HfO₂, which should shift nothing, yet its vacuum step lies 0.26 ± 0.05 V from that of the stack with no layer, for an unknown cause. So the zero of these shifts is unsure by about that much, and those from the blank were mostly more negative than the measured ones.", "r2SCAN": {"vacuum_step_hafnia_less_silica_eV": -1.332, "slab_gap_eV": 1.167, "highest_filled_state_shares": {"Si": 0.0, "O": 0.95, "Hf": 0.05, "Tc": 0.0, "Al": 0.0}, "lowest_empty_state_shares": {"Si": 0.0, "O": 0.47, "Hf": 0.01, "Tc": 0.5, "Al": 0.01}, "threshold_shift_V": 0.091, "largest_force_left_eV_per_angstrom": 0.092, "dopants": {"Al": {"effective_coordination_number": 4.3, "oxygen_bond_angstrom": 1.807, "share_of_its_oxygens_on_Si": 0.33, "share_of_its_oxygens_on_Hf": 0.44}, "Tc": {"effective_coordination_number": 4.41, "oxygen_bond_angstrom": 1.771, "share_of_its_oxygens_on_Si": 0.11, "share_of_its_oxygens_on_Hf": 0.53}}, "Si_O_Si_bridges": 44, "oxygens_on_one_Si": 8, "O_O_bonds": 0}, "structure_from_the_learned_potentials": {"cell_angstrom": [10.5, 10.5, 30.0], "elements": "Si Si O O O O Si Si O Si Si Si O O Si O O O O O Si Si Si O Si Si O O Si Si O Si O O O O O Si Si O O O O O O O O O O O Si O Si O O O Si O O O Si O O O O O O O O Si Si O O O O O Hf Hf Hf O O O Hf O O O O O Hf O Hf O Hf O O O O Hf O O Hf O Hf Hf Hf O O Hf Hf O Hf O O O O O Hf O O O O O Hf Hf Hf O Hf O Hf O O O O O O Hf O O O O O Hf O Hf O Tc O O O Tc O O O O O Al O O O O O Tc O O Al Al O Tc O O O Al", "tags": "1110111010001000001010101001111100010000111001100100101001011110011001011121111112121222212121211222122211121122221211122121211222111122222211211111111111111111111111111111", "positions_angstrom": [[1.932, 9.868, 12.198], [8.179, 0.992, 8.975], [1.916, 5.714, 9.365], [2.651, 1.291, 7.004], [1.844, 0.534, 13.28], [8.209, 9.93, 11.842], [4.354, 7.98, 11.791], [8.625, 1.405, 5.895], [1.442, 7.502, 15.626], [2.862, 2.906, 6.935], [1.826, 6.92, 8.287], [10.411, 3.842, 5.845], [4.68, 6.39, 11.962], [6.499, 3.457, 7.168], [7.624, 4.631, 7.212], [4.256, 3.054, 6.013], [7.015, 5.874, 6.388], [8.949, 10.359, 5.472], [8.074, 7.395, 12.44], [7.37, 8.236, 5.346], [9.65, 10.496, 11.306], [3.783, 0.12, 7.042], [2.439, 4.216, 9.732], [3.461, 9.398, 6.01], [7.348, 8.55, 11.598], [7.291, 8.768, 8.553], [8.755, 1.414, 7.538], [0.94, 2.838, 17.714], [10.473, 3.099, 11.515], [7.738, 3.94, 10.124], [10.012, 1.516, 11.767], [4.925, 4.808, 11.638], [2.096, 7.242, 5.141], [6.136, 8.044, 7.662], [7.091, 1.838, 5.408], [4.659, 4.058, 13.087], [9.135, 4.276, 6.758], [0.604, 6.722, 5.629], [6.324, 7.329, 6.199], [3.176, 3.6, 8.393], [2.606, 5.217, 14.508], [0.335, 9.49, 11.841], [7.604, 2.343, 9.702], [7.843, 4.937, 8.776], [9.776, 2.42, 5.263], [7.417, 8.109, 10.02], [1.635, 8.359, 9.03], [1.421, 3.504, 6.428], [3.222, 7.095, 7.464], [9.136, 3.953, 11.015], [3.409, 7.758, 5.986], [8.639, 8.682, 7.593], [6.276, 6.339, 15.813], [4.869, 7.239, 5.477], [3.954, 8.135, 10.235], [10.0, 7.893, 5.364], [8.78, 8.806, 5.945], [2.471, 10.3, 10.712], [7.026, 10.352, 8.8], [6.398, 4.423, 10.996], [4.249, 4.712, 14.5], [6.482, 5.064, 16.75], [1.173, 3.386, 10.39], [5.224, 0.85, 6.817], [3.758, 9.966, 8.503], [0.558, 3.313, 13.005], [3.701, 4.292, 10.732], [0.204, 5.249, 5.008], [0.657, 6.54, 7.246], [2.915, 9.204, 9.609], [5.748, 2.313, 6.296], [9.425, 0.231, 9.71], [9.154, 9.62, 21.091], [6.385, 2.561, 21.3], [8.026, 2.498, 24.987], [10.271, 4.663, 15.644], [5.072, 4.098, 20.839], [2.212, 2.814, 19.569], [7.675, 9.644, 19.674], [9.435, 8.63, 14.91], [3.308, 8.515, 17.855], [2.776, 6.003, 24.98], [10.156, 7.74, 20.916], [10.468, 2.501, 24.929], [9.078, 0.611, 19.024], [8.028, 5.997, 24.982], [2.77, 9.502, 24.984], [10.422, 7.754, 22.973], [9.173, 7.75, 24.559], [9.526, 6.822, 17.235], [6.586, 9.498, 23.459], [1.086, 2.555, 21.246], [9.174, 0.747, 24.561], [1.013, 6.04, 21.337], [7.699, 4.245, 23.17], [8.965, 6.065, 21.317], [6.516, 9.712, 21.307], [3.92, 0.749, 24.56], [5.172, 0.748, 22.975], [7.701, 0.746, 23.173], [2.193, 9.415, 19.409], [5.172, 7.747, 22.972], [3.92, 7.751, 24.556], [3.922, 4.25, 24.561], [10.296, 0.778, 20.82], [3.728, 10.08, 20.301], [3.934, 5.737, 17.813], [1.336, 6.003, 23.453], [2.273, 6.069, 19.038], [6.378, 5.61, 21.222], [6.586, 5.997, 23.458], [7.7, 7.749, 23.171], [5.172, 4.248, 22.976], [10.423, 0.749, 22.974], [1.126, 9.489, 21.233], [10.469, 6.002, 24.926], [10.043, 4.399, 17.638], [9.095, 2.551, 20.74], [3.851, 2.274, 20.622], [2.45, 7.753, 23.165], [2.451, 0.752, 23.168], [0.981, 7.697, 19.313], [6.585, 2.495, 23.46], [7.675, 2.575, 19.272], [1.334, 9.503, 23.454], [6.171, 6.518, 18.94], [5.189, 0.737, 20.854], [10.464, 9.503, 24.929], [1.337, 2.501, 23.456], [2.775, 2.502, 24.985], [7.675, 6.826, 15.196], [6.512, 0.92, 19.269], [7.888, 9.134, 17.287], [2.209, 0.654, 16.833], [5.211, 9.498, 24.927], [9.173, 4.246, 24.557], [5.217, 2.498, 24.933], [5.219, 6.002, 24.932], [8.021, 9.498, 24.992], [2.451, 4.251, 23.17], [5.152, 6.029, 14.674], [10.061, 4.444, 20.986], [10.423, 4.247, 22.971], [10.386, 1.22, 17.296], [10.43, 6.351, 13.94], [1.11, 5.9, 15.234], [2.311, 2.555, 14.984], [3.2, 4.561, 20.061], [5.546, 7.568, 16.649], [3.282, 1.885, 16.272], [8.871, 2.694, 17.558], [3.037, 8.642, 12.597], [8.586, 4.702, 19.235], [8.392, 7.722, 19.624], [5.78, 8.745, 12.067], [0.903, 1.858, 13.979], [3.762, 7.25, 19.873], [4.586, 1.042, 15.68], [1.229, 0.755, 19.245], [0.76, 4.546, 19.343], [3.65, 2.738, 17.855], [9.304, 8.416, 16.649], [5.745, 8.988, 18.893], [5.898, 3.706, 18.967], [8.815, 7.161, 13.931], [7.632, 6.118, 20.037], [4.409, 3.758, 15.799], [4.859, 7.598, 18.388], [1.339, 5.561, 17.134], [10.413, 1.345, 15.364], [0.018, 9.473, 17.307], [5.025, 4.334, 17.477]]}, "structure_after_r2SCAN": {"cell_angstrom": [10.5, 10.5, 30.0], "elements": "Si Si O O O O Si Si O Si Si Si O O Si O O O O O Si Si Si O Si Si O O Si Si O Si O O O O O Si Si O O O O O O O O O O O Si O Si O O O Si O O O Si O O O O O O O O Si Si O O O O O Hf Hf Hf O O O Hf O O O O O Hf O Hf O Hf O O O O Hf O O Hf O Hf Hf Hf O O Hf Hf O Hf O O O O O Hf O O O O O Hf Hf Hf O Hf O Hf O O O O O O Hf O O O O O Hf O Hf O Tc O O O Tc O O O O O Al O O O O O Tc O O Al Al O Tc O O O Al", "tags": "1110111010001000001010101001111100010000111001100100101001011110011001011121111112121222212121211222122211121122221211122121211222111122222211211111111111111111111111111111", "positions_angstrom": [[2.01, 9.928, 12.184], [8.197, 0.982, 8.976], [1.958, 5.731, 9.376], [2.651, 1.291, 7.004], [2.035, 0.645, 13.205], [8.246, 10.011, 11.831], [4.425, 8.024, 11.766], [8.625, 1.405, 5.895], [1.811, 7.944, 15.484], [2.862, 2.906, 6.935], [1.826, 6.92, 8.287], [10.411, 3.842, 5.845], [4.715, 6.426, 11.91], [6.499, 3.457, 7.168], [7.624, 4.631, 7.212], [4.256, 3.054, 6.013], [7.015, 5.874, 6.388], [8.949, 10.359, 5.472], [8.296, 7.507, 12.393], [7.37, 8.236, 5.346], [9.699, 10.561, 11.304], [3.783, 0.12, 7.042], [2.478, 4.232, 9.729], [3.461, 9.398, 6.01], [7.439, 8.595, 11.585], [7.291, 8.768, 8.553], [8.755, 1.414, 7.538], [1.648, 3.235, 17.532], [10.533, 3.143, 11.477], [7.789, 3.942, 10.109], [10.052, 1.584, 11.718], [4.993, 4.848, 11.584], [2.096, 7.242, 5.141], [6.136, 8.044, 7.662], [7.091, 1.838, 5.408], [4.886, 4.199, 13.094], [9.135, 4.276, 6.758], [0.604, 6.722, 5.629], [6.324, 7.329, 6.199], [3.176, 3.6, 8.393], [3.03, 5.683, 14.35], [0.384, 9.574, 11.901], [7.655, 2.342, 9.712], [7.843, 4.937, 8.776], [9.776, 2.42, 5.263], [7.454, 8.123, 10.019], [1.639, 8.349, 9.05], [1.421, 3.504, 6.428], [3.222, 7.095, 7.464], [9.183, 3.992, 11.001], [3.409, 7.758, 5.986], [8.639, 8.682, 7.593], [6.788, 6.578, 15.658], [4.869, 7.239, 5.477], [4.004, 8.176, 10.223], [10.0, 7.893, 5.364], [8.78, 8.806, 5.945], [2.477, 10.316, 10.675], [7.026, 10.352, 8.8], [6.445, 4.44, 10.947], [4.61, 5.077, 14.407], [6.912, 5.311, 16.612], [1.207, 3.391, 10.33], [5.224, 0.85, 6.817], [3.758, 9.966, 8.503], [0.712, 3.391, 12.923], [3.728, 4.291, 10.76], [0.204, 5.249, 5.008], [0.657, 6.54, 7.246], [2.923, 9.2, 9.598], [5.748, 2.313, 6.296], [9.457, 0.226, 9.701], [9.861, 10.017, 21.01], [7.13, 3.012, 21.176], [8.78, 2.925, 24.874], [10.78, 5.034, 15.555], [5.755, 4.558, 20.765], [2.952, 3.188, 19.508], [8.378, 10.047, 19.563], [9.836, 8.978, 14.718], [4.04, 9.034, 17.632], [3.53, 6.43, 24.867], [10.838, 8.167, 20.806], [11.222, 2.928, 24.816], [9.836, 0.933, 18.941], [8.782, 6.424, 24.869], [3.523, 9.929, 24.871], [11.176, 8.181, 22.86], [9.926, 8.177, 24.446], [10.087, 7.288, 17.07], [7.34, 9.925, 23.346], [1.798, 2.948, 21.164], [9.927, 1.174, 24.448], [1.762, 6.468, 21.165], [8.453, 4.672, 23.057], [9.684, 6.481, 21.184], [7.218, 10.138, 21.185], [4.674, 1.176, 24.446], [5.926, 1.175, 22.862], [8.455, 1.173, 23.06], [2.967, 9.762, 19.315], [5.926, 8.174, 22.86], [4.674, 8.178, 24.443], [4.676, 4.677, 24.448], [11.032, 1.164, 20.718], [4.47, 10.632, 20.062], [4.484, 6.166, 17.8], [2.09, 6.43, 23.34], [2.872, 6.491, 19.07], [7.098, 6.054, 21.133], [7.34, 6.424, 23.345], [8.454, 8.177, 23.058], [5.926, 4.676, 22.863], [11.177, 1.176, 22.861], [1.872, 9.892, 21.122], [11.223, 6.429, 24.814], [10.712, 4.738, 17.546], [9.815, 2.961, 20.602], [4.572, 2.736, 20.614], [3.204, 8.181, 23.052], [3.205, 1.18, 23.055], [1.58, 8.134, 19.151], [7.339, 2.922, 23.346], [8.31, 3.04, 19.204], [2.087, 9.93, 23.341], [6.735, 6.912, 18.864], [5.933, 1.192, 20.754], [11.218, 9.93, 24.816], [2.091, 2.929, 23.343], [3.529, 2.929, 24.872], [8.207, 7.022, 15.096], [7.238, 1.338, 19.154], [8.535, 9.608, 17.157], [2.815, 1.033, 16.755], [5.965, 9.925, 24.814], [9.927, 4.674, 24.444], [5.971, 2.925, 24.82], [5.972, 6.429, 24.82], [8.775, 9.926, 24.879], [3.205, 4.678, 23.057], [5.65, 6.298, 14.516], [10.745, 4.838, 20.889], [11.177, 4.675, 22.858], [11.063, 1.579, 17.282], [10.882, 6.702, 13.804], [1.547, 6.315, 15.146], [2.771, 2.79, 14.802], [3.88, 4.985, 20.026], [6.139, 7.866, 16.489], [3.799, 2.31, 16.142], [9.554, 3.059, 17.529], [3.114, 8.698, 12.577], [9.235, 5.132, 19.111], [9.053, 8.136, 19.5], [5.871, 8.74, 12.067], [1.275, 2.051, 13.919], [4.241, 7.875, 19.733], [5.133, 1.534, 15.539], [1.953, 1.166, 19.158], [1.437, 4.875, 19.246], [4.318, 3.09, 17.801], [9.909, 8.869, 16.47], [6.442, 9.383, 18.723], [6.522, 4.132, 18.898], [9.243, 7.453, 13.79], [8.293, 6.553, 19.907], [4.678, 4.211, 15.775], [5.496, 8.04, 18.21], [1.922, 5.996, 16.996], [10.894, 1.611, 15.368], [0.681, 9.859, 17.09], [5.487, 4.683, 17.451]]}, "run_times": ["melt and quench of 2 cells with the learned potential PET-MAD, 64 runs (172 atoms): 3,551 to 6,414 s each on 4 vCPUs (AMD EPYC, Intel Xeon).", "r²SCAN relaxation, 128 runs (172 atoms): 168 to 1,793 s each on 16 vCPUs (AMD EPYC, Intel Xeon).", "HSE06 single point, 2 runs (172 atoms): 1,101 to 1,253 s each on 16 vCPUs (AMD EPYC, Intel Xeon)."]}